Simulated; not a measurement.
{"material": "amorphous Co₆₃Ti₁₄Ta₁₂B₁₁", "nominal_atomic_percent": {"B": 11.0, "Co": 63.0, "Ta": 12.0, "Ti": 14.0}, "how_its_cells_were_made": "The learned potential PET-OMat-S 1.0 cooled 4 melts of about 100 atoms (starting temperature 3800 to 4500 K) at 100 to 120 K/ps, with its pressure corrected to DFT's, to 45% of their starting temperature, and then to 300 K in a few ps. VASP, in r²SCAN at one k-point, with collinear spin from a ferromagnetic start, then relaxed each glass's atoms and volume at 0 K. So fast a quench leaves more disorder than a real glass has, and the composition may really crystallise or unmix.", "cell": "Number 1 of 4. One cell's values scatter about the glass's.", "atoms_in_the_cell": {"B": 11, "Co": 63, "Ta": 12, "Ti": 14}, "structure": {"method": "A learned potential's quench, relaxed in r²SCAN by VASP.", "cubic_cell_side_angstrom": 10.542, "positions_angstrom": {"B": [[1.04, 9.68, 2.5], [6.92, 7.83, 6.4], [2.18, 1.07, 5.5], [2.99, 7.81, 7.92], [7.43, 2.69, 6.06], [10.2, 9.72, 5.18], [6.85, 2.51, 9.17], [1.36, 5.39, 5.54], [3.26, 1.17, 7.02], [1.57, 1.69, 7.05], [0.13, 0.83, 7.88]], "Co": [[6.06, 2.02, 4.59], [5.69, 4.27, 6.19], [1.48, 0.19, 0.82], [3.38, 4.97, 5.55], [6.68, 10.11, 6.71], [4.32, 4.14, 1.58], [6.36, 6.32, 7.76], [10.19, 0.25, 3.4], [6.4, 0.55, 9.15], [10.17, 1.49, 9.9], [7.89, 1.76, 0.32], [6.47, 7.53, 0.12], [8.87, 7.04, 7.78], [6.33, 9.06, 4.67], [8.16, 9.4, 3.13], [0.35, 9.85, 9.32], [3.94, 6.2, 3.1], [2.52, 2.37, 1.19], [4.7, 7.82, 9.06], [0.93, 3.48, 10.17], [8.44, 1.58, 7.65], [10.3, 8.28, 3.36], [5.89, 0.2, 3.0], [2.58, 9.09, 9.54], [8.62, 10.5, 9.39], [2.39, 5.74, 1.25], [4.99, 4.14, 3.89], [6.6, 3.99, 0.07], [6.49, 2.93, 2.34], [9.23, 8.25, 9.74], [9.31, 3.24, 5.83], [0.11, 1.07, 5.78], [4.9, 8.19, 6.6], [10.43, 1.91, 1.57], [8.93, 3.51, 9.77], [10.15, 2.67, 3.74], [2.19, 8.04, 2.62], [2.64, 6.68, 9.71], [8.04, 5.97, 5.89], [3.16, 3.32, 7.44], [7.84, 5.89, 9.89], [1.66, 9.69, 4.51], [4.13, 5.92, 7.63], [8.48, 8.52, 5.43], [8.22, 1.38, 2.6], [4.96, 5.73, 10.14], [9.52, 9.72, 7.25], [10.23, 5.22, 6.81], [4.35, 10.17, 10.51], [4.24, 2.02, 2.99], [9.62, 10.08, 1.13], [0.17, 6.31, 1.97], [1.28, 3.34, 5.67], [8.16, 6.74, 3.69], [3.7, 2.55, 5.28], [0.67, 4.13, 1.77], [6.21, 7.98, 2.59], [0.79, 7.72, 8.25], [4.23, 8.51, 3.8], [1.63, 6.27, 3.83], [5.39, 4.01, 8.59], [1.8, 1.43, 3.53], [4.29, 1.81, 8.96]], "Ta": [[7.52, 4.12, 4.24], [8.65, 7.41, 1.4], [7.82, 4.25, 7.77], [0.11, 7.48, 5.81], [6.94, 9.85, 0.84], [5.2, 1.88, 0.57], [4.26, 0.04, 5.2], [2.43, 3.93, 3.42], [8.24, 0.7, 5.1], [7.03, 8.68, 8.57], [8.79, 4.16, 1.62], [4.16, 7.8, 1.06]], "Ti": [[10.28, 5.7, 9.84], [3.41, 10.35, 2.29], [3.25, 4.04, 9.87], [1.82, 5.47, 7.73], [2.87, 7.47, 5.54], [0.08, 3.13, 7.95], [2.12, 1.25, 9.19], [4.39, 10.03, 8.05], [5.7, 6.5, 4.88], [10.11, 5.11, 4.15], [0.94, 8.17, 0.57], [6.25, 5.63, 1.97], [1.72, 9.81, 6.99], [5.69, 1.9, 7.1]]}}, "density": {"method": "The volume that VASP's r²SCAN gave after the learned potential's quench.", "known_error": "Against 31 measured amorphous metals it was 3% high on average, and its root-mean-square error in a change was 9%.", "g_per_cm3": 9.46}}